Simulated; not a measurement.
{"formula": "NaC3H2O3N3·H2O", "space_group": "P-1", "property": "one free layer's structure and bands, and the energy to peel it off the crystal", "method": {"name": "r²SCAN+rVV10, with HSE06 for the gap that is marked so", "program": "dft", "known_error": "In our tests its exfoliation energies lay within the wide scatter of measurements for three crystals and 35% under the one measurement for a fourth, the gaps of 11 monolayers were on average a fifth narrower than tunnelling spectra give on a substrate (which itself narrows them), and the ionisation energies of three dichalcogenides were within 0.15 eV of the usual values on a substrate, so that with the narrow gaps their affinities came out 0.4 to 0.6 eV too large, while wide-gap BN's ionisation energy was 1.5 eV too small. Those tests were all without HSE06."}, "notes": ["The layers touch through hydrogen atoms and may be held by hydrogen bonds, which hold none of the crystals in our tests.", "Here k is in the reciprocal vectors of the layer's cell.", "The layer's values leave out spin–orbit coupling.", "The shortest contact between the crystal's layers is O–H.", "The layer was relaxed with about 14 Å of vacuum between its images, keeping its symmetry, and wasn't tested for distortions or unstable vibrations. Its cell is converged to about 0.3% by its stress, with any steps made between relaxations in fixed cells.", "The space group and the ground state are the bulk crystal's, as are the sizes of the errors in the later notes, though their warnings about the method hold for the layer too.", "The remaining notes are on the crystal's structure and ground state.", "The gap in r²SCAN+rVV10 is typically 20 to 30% too narrow, by our tests."], "caution": "Some of these results are doubtful; see the notes after them.", "structure": {"free_layer": {"layer_group_in_its_standard_setting": "p-1", "cell": {"a": 3.535, "b": 8.986, "gamma": 93.83}, "columns": ["element", "x", "y", "height_Å"], "atoms": [["Na", 0.7279, 0.8852, -1.239], ["Na", 0.272, 0.1148, 1.239], ["C", 0.0717, 0.3259, -3.338], ["C", 0.7808, 0.498, -1.787], ["C", 0.839, 0.2363, -1.276], ["C", 0.161, 0.7637, 1.276], ["C", 0.2192, 0.502, 1.787], ["C", 0.9283, 0.6741, 3.338], ["O", 0.2334, 0.3147, -4.397], ["O", 0.2436, 0.9399, -2.752], ["O", 0.6745, 0.6223, -1.483], ["O", 0.7725, 0.1367, -0.415], ["O", 0.2275, 0.8633, 0.415], ["O", 0.3255, 0.3777, 1.483], ["O", 0.7564, 0.0601, 2.752], ["O", 0.7666, 0.6853, 4.397], ["N", 0.9505, 0.4678, -2.958], ["N", 0.005, 0.2131, -2.441], ["N", 0.7349, 0.3787, -0.951], ["N", 0.2651, 0.6213, 0.951], ["N", 0.995, 0.7869, 2.441], ["N", 0.0495, 0.5322, 2.958], ["H", 0.3082, 0.925, -3.674], ["H", 0.9878, 0.5505, -3.637], ["H", 0.171, 0.0468, -2.72], ["H", 0.5993, 0.3885, -0.049], ["H", 0.4007, 0.6115, 0.049], ["H", 0.829, 0.9532, 2.72], ["H", 0.0122, 0.4495, 3.637], ["H", 0.6918, 0.075, 3.674]], "relaxed_in": "r²SCAN+rVV10"}, "bulk_crystal": {"cell": {"a": 3.474, "b": 9.087, "c": 9.129, "alpha": 91.43, "beta": 100.48, "gamma": 91.43}, "sites": [["Na", "2i", 0.1708, 0.3786, 0.3697], ["C", "2i", 0.1945, 0.9934, 0.3028], ["C", "2i", 0.2491, 0.7309, 0.3431], ["C", "2i", 0.3859, 0.8227, 0.1233], ["O", "2i", 0.1244, 0.1184, 0.346], ["O", "2i", 0.2297, 0.6328, 0.4349], ["O", "2i", 0.3999, 0.5825, 0.7946], ["O", "2i", 0.492, 0.8097, 0.0009], ["N", "2i", 0.1613, 0.8726, 0.3852], ["N", "2i", 0.3094, 0.9644, 0.1712], ["N", "2i", 0.3528, 0.7078, 0.2104], ["H", "2i", 0.0749, 0.8839, 0.4869], ["H", "2i", 0.3633, 0.0515, 0.1059], ["H", "2i", 0.4831, 0.4821, 0.8189], ["H", "2i", 0.451, 0.6443, 0.8854]], "relaxed_in": "r²SCAN+rVV10", "starting_structure": "a measured one from the Crystallography Open Database"}}, "values": {"exfoliation_energy_meV_per_Å2": 52.8, "exfoliation_energy_meV_per_atom": 56, "exfoliation_energy_without_relaxing_the_layer_meV_per_Å2": 67.8, "layer_band_gap_eV": 4.97, "layer_gap_is_direct": null, "layer_least_direct_gap_eV": 5.0, "layer_least_direct_gap_at": "k = (0, 0.5)", "layer_band_gap_hse06_eV": 6.17, "layer_ionisation_energy_eV": 7.24, "layer_electron_affinity_eV": 2.27, "layer_magnetic_order": "none", "layer_thickness_between_outermost_nuclei_Å": 8.79, "layer_strain_when_freed_percent": {"least": -2.3, "greatest": 2.8}, "layer_spacing_in_the_crystal_Å": 8.97, "shortest_contact_between_layers_Å": 1.73}, "ground_state": {"method": "r²SCAN+rVV10", "program": "dft", "energy_above_hull_meV_per_atom": 5, "magnetic_order": "none"}, "notes_on_the_results": {"notes": ["The layer changes its shape when it's freed, with atoms moving by up to 0.6 Å.", "In the search for a better stacking of the layers, at least one stacking formed or broke a bond as its atoms relaxed, and is counted as it was before that.", "The layer's gap comes out indirect, with its valence top at a point near k = (0.36, −0.14) and its conduction bottom at k = (0, 0.5), but by under 0.1 eV, too little for the method to settle.", "In HSE06, by the DFT code, at the same positions and without spin–orbit coupling, the layer's gap is 6.17 eV, direct or nearly so. The crystal's gap in HSE06 is 6.17 eV."]}, "run_times": {"this_property": ["r²SCAN+rVV10 single point, 17 runs (30 atoms): from 7 s to 10 s (both of those: 21 k-points, cell with vacuum) on 16 vCPUs (AMD EPYC), summing to 2.3 min.", "r²SCAN+rVV10 relaxation in a fixed cell, 9 runs (30 atoms): from 12 s (21 k-points, cell with vacuum, 7 steps) to 26 s (21 k-points, cell with vacuum, 8 steps) on 16 vCPUs (AMD EPYC), summing to 2.6 min.", "r²SCAN+rVV10 single point with band energies, 2 runs (30 atoms, 21 k-points, cell with vacuum): 17 s (bands at 60 k-points) and 18 s (bands at 29 k-points) on 16 vCPUs (AMD EPYC).", "HSE06 single point with band energies (30 atoms, 12 k-points, bands at 2 k-points, cell with vacuum): 23 s on 32 vCPUs (AMD EPYC).", "HSE06 single point with band energies (30 atoms, 20 k-points, bands at 3 k-points): 24 s on 16 vCPUs (AMD EPYC).", "Together these used 1.8 vCPU-hours."]}}